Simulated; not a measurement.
{"formula": "Sc12Co6Al", "space_group": "Im-3", "property": "plasma frequency and Fermi velocity", "method": {"name": "r²SCAN", "program": "The DFT code and BoltzTraP2 26.3.1", "known_error": "In our tests on 28 metals, its plasma frequencies missed the measured ones by 13% in the median and were mostly too high, most of all in the magnets Fe and FeSn, at 1.7 and 2.6 times the measured."}, "notes": ["BoltzTraP2 interpolated the bands from 249 irreducible k-points. The sums over the Fermi surface are at 300 K, without spin–orbit coupling. The plasma frequency is Drude's, unscreened. All electrons are taken to have one mean free path λ, which isn't calculated. Correlations that make electrons heavier are left out.", "These are the figures of the magnetic order that is given, and can change much with that order.", "The remaining notes are on the crystal's structure and ground state.", "r²SCAN puts the magnetic metals Cr, Fe and Co too low in energy beside many of their compounds, so one that has been made can seem unstable, most of all where that element is among its competing phases.", "r²SCAN can give a metal moments that are too large, or that the real one lacks, and can choose the wrong order."], "values": {"plasma_frequency_eV": 1.39, "rms_fermi_velocity_1e5_m_per_s": 1.48, "resistivity_times_mean_free_path_1e-16_ohm_m2": 41.1, "spin_polarisation_of_current_percent": -50}, "structure": {"cell": {"a": 8.96}, "sites": [["Sc", "24g", 0, 0.1942, 0.295], ["Co", "12e", 0.1198, 0, 0.5], ["Al", "2a", 0, 0, 0]], "relaxed_in": "r²SCAN", "starting_structure": "a calculated one from the Alexandria database"}, "ground_state": {"method": "r²SCAN", "program": "dft", "energy_above_hull_meV_per_atom": 55, "magnetic_order": "ferrimagnetic"}, "notes_on_the_results": {"notes": ["The mean plasma frequency is 0.70 eV for the majority spin and 1.20 eV for the minority spin, which add in squares. In these sums the two spins have 0.17 and 0.47 states per eV and atom, with root-mean-square velocities of 1.45 and 1.50 × 10⁵ m/s. With one relaxation time, the current's spin polarisation is 50%, in favour of the minority spin."]}, "run_times": {"this_property": ["r²SCAN single point with band energies, 7 runs (19 atoms, 256 k-points, spin-polarised): from 26 s (bands at 18 k-points) to 2.4 min (bands at 320 k-points) on 16 vCPUs (AMD EPYC), summing to 11 min.", "BoltzTraP2, band interpolation and Boltzmann transport, 4 runs (19 atoms): from 6 s (19 bands, 18 irreducible k-points) to 7 s (19 bands, 249 irreducible k-points) on 4 vCPUs (AMD EPYC), summing to 26 s.", "Together these used 2.8 vCPU-hours."]}}